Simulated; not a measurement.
{"material": "amorphous SiO₂/largely crystalline HfO₂ with an oxide layer of 50% Al and 50% Sc", "family": "dipole layers between amorphous silica and largely crystalline hafnia", "design": {"dopant": "Sc", "codopant": "Al", "share": 50}, "added_cations_1e14_per_cm2": {"Al": 3.63, "Sc": 3.63}, "method": "Learned potentials made this structure. NEP89 quenched the two films, and PET-MAD relaxed them, and then, with every mass set to 25 u, melted the middle of the stack at 5000 K, held it at 3200 K for 4.5 ps, cooled it to 1400 K in 9 ps and then to 100 K, and relaxed it. r²SCAN at 500 eV (PAW, Γ point, dipole correction) then relaxed it for up to 12 steps, towards 0.12 eV/Å. Atoms tagged 0 stayed where the potentials put them, and those tagged 2 moved as one body. The undoped stacks' and crystalline oxides' values were calculated beforehand in the DFT code, with the same PAW files. A threshold shift is the vacuum step of a blank, which is the same stack with a layer of HfO₂, less this stack's.", "check_against_measurements": "This method missed its check: for six elements, differences between mean shifts were 0.32 V off, where 0.25 was allowed and predicting no change gives 0.44. That supports a large change's direction, and not its size. The other quantities are unchecked. Measured with Al alone, in other stacks: +40 mV for each 10¹⁴/cm² (Suarez-Segovia et al., IEEE Electron Device Letters), and +0.12 V for 0.56 nm of its oxide (Zheng et al., IEEE Transactions on Electron Devices, 2022). Measured with Sc alone, in other stacks: −0.05 V for a whole film of its oxide, with fixed charge taken out (Adachi et al., ECS Transactions 11(4), 157, 2007).", "limits": "There is no silicon channel, gate metal or fixed charge, and the layer was put at the interface by hand. The potentials have no explicit long-range electrostatics. PET-MAD's energies favour large dipoles more than r²SCAN's do, so it probably exaggerates differences between layers. The slab's free faces can set its gap. The melt's height is fixed by an assumed volume for each oxide, which the added thickness mostly repeats.", "note": "This is one small glass. Its step scatters from glass to glass by 0.6 to 1.2 V, depending on the layer, so only the mean of many is a prediction. A state's shares are as the DFT code divides it among the atoms, and another division would give other shares.", "zero_of_the_shifts": "The blank only adds HfO₂ to HfO₂, which should shift nothing, yet its vacuum step lies 0.26 ± 0.05 V from that of the stack with no layer, for an unknown cause. So the zero of these shifts is unsure by about that much, and those from the blank were mostly more negative than the measured ones. This layer's mean shift is negative from the blank and positive from the stack with no layer, so the calculation doesn't show which way it moves a threshold.", "threshold_shift_of_all_cells_V": {"mean": -0.108, "standard_error": 0.071, "cells": 127, "mean_from_the_stack_with_no_layer": 0.156}, "r2SCAN": {"vacuum_step_hafnia_less_silica_eV": -1.326, "slab_gap_eV": 4.371, "highest_filled_state_shares": {"O": 0.95, "Si": 0.02, "Hf": 0.02, "Sc": 0.01, "Al": 0.0}, "lowest_empty_state_shares": {"O": 0.4, "Si": 0.0, "Hf": 0.6, "Sc": 0.0, "Al": 0.0}, "threshold_shift_V": -0.364, "largest_force_left_eV_per_angstrom": 0.102, "dopants": {"Al": {"effective_coordination_number": 4.38, "oxygen_bond_angstrom": 1.802, "share_of_its_oxygens_on_Si": 0.27, "share_of_its_oxygens_on_Hf": 0.73}, "Sc": {"effective_coordination_number": 4.97, "oxygen_bond_angstrom": 2.077, "share_of_its_oxygens_on_Si": 0.28, "share_of_its_oxygens_on_Hf": 0.78}}, "Si_O_Si_bridges": 43, "oxygens_on_one_Si": 10, "O_O_bonds": 0}, "structure_from_the_learned_potentials": {"cell_angstrom": [10.5, 10.5, 28.0], "elements": "O O O O O O O O O Si O O Si Si O Si Si Si O O O O O O O Si O O O O O Si O O O O O O O O O O Si Si Si O Si O O O Si O O O Si Si O O Si Si Si O Si O Si Si O O Si O Si Si O Hf O O O O O O O Hf Hf O O O Hf Hf O Hf O O O Hf Hf O Hf O O O Hf O O O O O O Hf O O O O Hf O O Hf O Hf Hf O O O O Hf O Hf O O O O O Hf O Hf Hf O Hf Hf O Hf O Hf O O Sc O Al Sc O O O O O O O O O Sc Sc Al O O Al Al", "tags": "10010001001010111010110111011000110111100011001000000010111011111011000022212112122111212112221111111212121121222111112212211211122222122122212211111111111111111111", "positions_angstrom": [[0.193, 9.384, 12.224], [7.977, 2.748, 6.764], [0.426, 9.484, 7.346], [3.058, 7.461, 11.549], [2.584, 2.646, 5.636], [4.185, 0.449, 6.097], [9.515, 9.741, 5.159], [2.004, 5.651, 9.976], [2.039, 4.202, 7.663], [7.746, 1.691, 7.959], [3.621, 8.432, 15.549], [6.371, 1.012, 7.503], [2.533, 0.83, 9.356], [0.568, 9.525, 5.72], [5.383, 7.183, 12.894], [5.181, 4.836, 9.538], [3.056, 5.859, 11.251], [9.56, 9.828, 8.134], [6.701, 0.004, 10.018], [1.297, 8.131, 5.222], [8.546, 5.871, 10.184], [3.976, 0.161, 9.603], [8.597, 4.931, 5.522], [10.299, 6.901, 11.987], [7.465, 2.29, 9.457], [0.035, 10.101, 10.765], [0.085, 3.268, 6.134], [9.783, 4.406, 12.265], [7.891, 6.239, 12.777], [8.351, 9.051, 7.378], [9.152, 0.88, 7.964], [5.559, 10.349, 6.755], [3.654, 2.549, 12.698], [2.657, 5.02, 12.528], [2.138, 6.81, 7.398], [1.442, 10.351, 10.007], [9.67, 9.28, 9.649], [4.851, 3.324, 10.031], [9.771, 0.953, 11.099], [9.245, 4.48, 8.106], [2.243, 1.184, 7.789], [7.773, 6.522, 7.473], [9.156, 5.773, 11.711], [4.45, 8.137, 11.991], [9.147, 3.828, 6.598], [1.614, 5.299, 5.34], [4.039, 2.439, 11.141], [8.038, 7.598, 5.137], [1.598, 0.23, 5.387], [6.657, 4.666, 8.733], [1.607, 3.85, 6.144], [4.051, 5.562, 8.656], [10.165, 6.702, 6.502], [6.602, 9.758, 5.616], [6.8, 1.504, 10.713], [1.216, 6.734, 6.063], [1.668, 8.015, 13.818], [7.981, 10.29, 13.27], [5.308, 9.755, 9.554], [2.69, 1.112, 6.219], [6.303, 5.954, 13.33], [4.715, 5.63, 10.906], [0.207, 8.005, 13.098], [5.212, 8.586, 10.651], [2.884, 8.992, 14.263], [8.066, 5.465, 8.654], [5.316, 1.415, 11.468], [7.603, 2.182, 12.023], [8.619, 6.443, 6.101], [5.19, 9.317, 7.987], [2.451, 5.576, 8.411], [8.099, 9.102, 5.767], [5.412, 3.966, 21.046], [3.942, 7.467, 22.433], [2.647, 2.22, 22.808], [1.332, 5.695, 19.186], [5.089, 9.216, 22.859], [7.018, 5.673, 19.143], [3.614, 9.001, 18.267], [7.942, 3.968, 20.856], [9.673, 4.019, 18.012], [6.529, 5.716, 21.337], [1.278, 2.219, 21.333], [1.761, 2.277, 19.259], [8.388, 4.13, 14.409], [9.756, 1.921, 13.859], [1.279, 9.218, 21.331], [0.301, 5.498, 17.151], [10.34, 2.216, 22.86], [2.621, 0.352, 18.624], [4.443, 3.561, 17.792], [2.648, 9.221, 22.806], [2.646, 5.722, 22.807], [3.942, 0.466, 22.436], [7.788, 3.842, 18.663], [1.311, 1.15, 17.086], [0.858, 1.167, 15.105], [5.882, 7.315, 17.332], [9.555, 1.636, 18.673], [4.044, 2.282, 15.262], [5.2, 5.431, 16.824], [2.692, 7.468, 20.849], [8.914, 6.536, 17.001], [5.087, 5.716, 22.859], [5.536, 10.371, 15.334], [7.897, 5.719, 22.812], [7.294, 1.013, 16.984], [7.528, 7.623, 18.456], [0.162, 3.969, 21.047], [6.629, 9.276, 19.166], [0.163, 7.469, 21.046], [10.341, 9.218, 22.859], [9.193, 7.468, 22.439], [9.073, 9.079, 18.373], [6.817, 2.181, 19.238], [5.478, 2.092, 16.68], [6.559, 6.114, 14.954], [2.339, 7.554, 18.681], [3.941, 3.966, 22.437], [7.942, 0.468, 20.854], [1.257, 3.081, 14.522], [7.898, 2.22, 22.814], [7.944, 7.467, 20.854], [7.622, 10.48, 15.177], [4.359, 0.799, 17.746], [6.53, 2.218, 21.339], [3.691, 5.997, 18.222], [9.689, 7.79, 14.378], [7.755, 8.741, 16.139], [2.692, 0.468, 20.85], [5.414, 0.468, 21.047], [9.195, 0.466, 22.437], [0.164, 0.468, 21.042], [1.277, 5.72, 21.333], [2.861, 4.186, 18.752], [5.089, 2.217, 22.863], [6.53, 9.218, 21.336], [8.076, 0.394, 18.744], [5.416, 7.467, 21.045], [9.192, 3.967, 22.44], [7.898, 9.22, 22.811], [8.589, 6.15, 14.985], [2.69, 3.968, 20.852], [10.339, 5.718, 22.861], [4.687, 1.066, 13.866], [1.382, 9.311, 19.245], [0.425, 2.524, 18.043], [3.094, 3.92, 14.14], [1.535, 3.867, 17.281], [2.661, 2.122, 10.331], [5.969, 4.417, 13.006], [9.806, 10.443, 15.628], [3.991, 5.168, 15.393], [10.424, 5.199, 15.204], [6.509, 1.962, 14.544], [0.994, 7.423, 17.151], [6.707, 3.932, 16.939], [4.989, 9.101, 16.816], [9.797, 8.664, 16.545], [7.147, 3.224, 13.532], [3.981, 9.351, 13.016], [2.328, 0.032, 14.438], [10.137, 3.746, 13.914], [8.926, 1.065, 12.587]]}, "structure_after_r2SCAN": {"cell_angstrom": [10.5, 10.5, 28.0], "elements": "O O O O O O O O O Si O O Si Si O Si Si Si O O O O O O O Si O O O O O Si O O O O O O O O O O Si Si Si O Si O O O Si O O O Si Si O O Si Si Si O Si O Si Si O O Si O Si Si O Hf O O O O O O O Hf Hf O O O Hf Hf O Hf O O O Hf Hf O Hf O O O Hf O O O O O O Hf O O O O Hf O O Hf O Hf Hf O O O O Hf O Hf O O O O O Hf O Hf Hf O Hf Hf O Hf O Hf O O Sc O Al Sc O O O O O O O O O Sc Sc Al O O Al Al", "tags": "10010001001010111010110111011000110111100011001000000010111011111011000022212112122111212112221111111212121121222111112212211211122222122122212211111111111111111111", "positions_angstrom": [[0.216, 9.598, 12.203], [7.977, 2.748, 6.764], [0.426, 9.484, 7.346], [3.047, 7.518, 11.395], [2.584, 2.646, 5.636], [4.185, 0.449, 6.097], [9.515, 9.741, 5.159], [1.961, 5.639, 9.953], [2.039, 4.202, 7.663], [7.746, 1.691, 7.959], [3.476, 8.788, 15.618], [6.371, 1.012, 7.503], [2.555, 0.848, 9.34], [0.568, 9.525, 5.72], [5.336, 7.223, 12.796], [5.17, 4.814, 9.521], [2.995, 5.901, 11.224], [9.56, 9.828, 8.134], [6.681, 0.081, 10.02], [1.297, 8.131, 5.222], [8.54, 6.016, 10.111], [4.025, 0.245, 9.586], [8.597, 4.931, 5.522], [10.314, 7.104, 11.88], [7.454, 2.332, 9.42], [0.074, 10.204, 10.698], [0.085, 3.268, 6.134], [9.806, 4.589, 12.1], [7.902, 6.424, 12.656], [8.351, 9.051, 7.378], [9.152, 0.88, 7.964], [5.559, 10.349, 6.755], [3.631, 2.764, 12.603], [2.517, 5.212, 12.552], [2.138, 6.81, 7.398], [1.507, 10.318, 9.97], [9.68, 9.322, 9.66], [4.882, 3.261, 9.92], [9.874, 1.112, 10.92], [9.245, 4.48, 8.106], [2.243, 1.184, 7.789], [7.773, 6.522, 7.473], [9.18, 5.966, 11.608], [4.409, 8.191, 11.913], [9.147, 3.828, 6.598], [1.614, 5.299, 5.34], [4.015, 2.494, 11.082], [8.038, 7.598, 5.137], [1.598, 0.23, 5.387], [6.657, 4.666, 8.733], [1.607, 3.85, 6.144], [4.051, 5.562, 8.656], [10.165, 6.702, 6.502], [6.602, 9.758, 5.616], [6.747, 1.594, 10.679], [1.216, 6.734, 6.063], [1.692, 8.181, 13.741], [8.031, 10.456, 13.012], [5.324, 9.797, 9.536], [2.69, 1.112, 6.219], [6.331, 6.067, 13.228], [4.627, 5.518, 10.919], [0.243, 8.186, 13.006], [5.231, 8.611, 10.603], [2.88, 9.19, 14.2], [8.066, 5.465, 8.654], [5.291, 1.481, 11.503], [7.603, 2.338, 11.904], [8.619, 6.443, 6.101], [5.19, 9.317, 7.987], [2.451, 5.576, 8.411], [8.099, 9.102, 5.767], [5.365, 4.279, 20.678], [3.895, 7.779, 22.065], [2.6, 2.532, 22.44], [1.35, 6.024, 18.837], [5.042, 9.529, 22.491], [7.009, 5.946, 18.756], [3.728, 9.352, 18.282], [7.895, 4.28, 20.488], [9.765, 4.34, 17.662], [6.482, 6.029, 20.969], [1.231, 2.532, 20.966], [1.734, 2.591, 18.916], [8.457, 4.311, 14.292], [9.758, 2.146, 13.628], [1.232, 9.531, 20.963], [0.412, 5.808, 16.854], [10.293, 2.529, 22.492], [2.602, 0.649, 18.33], [4.544, 3.869, 17.616], [2.601, 9.534, 22.438], [2.599, 6.035, 22.439], [3.895, 0.779, 22.068], [7.883, 4.108, 18.34], [1.28, 1.431, 16.783], [0.835, 1.347, 14.827], [5.84, 7.648, 17.072], [9.487, 2.047, 18.3], [4.131, 2.523, 15.121], [5.293, 5.727, 16.622], [2.645, 7.781, 20.481], [9.011, 6.785, 16.801], [5.04, 6.028, 22.491], [5.555, 10.364, 14.964], [7.85, 6.032, 22.445], [7.213, 1.094, 16.715], [7.54, 7.921, 18.094], [0.115, 4.282, 20.679], [6.615, 9.592, 18.796], [0.116, 7.781, 20.678], [10.294, 9.531, 22.491], [9.146, 7.78, 22.071], [9.115, 9.381, 18.151], [6.788, 2.485, 18.846], [5.573, 2.406, 16.531], [6.608, 6.296, 14.833], [2.432, 7.881, 18.318], [3.894, 4.278, 22.069], [7.895, 0.781, 20.486], [1.246, 3.262, 14.374], [7.852, 2.533, 22.446], [7.897, 7.78, 20.487], [7.592, 10.581, 14.907], [4.352, 1.053, 17.422], [6.483, 2.531, 20.971], [3.731, 6.294, 17.962], [9.687, 8.03, 14.244], [7.814, 8.89, 15.996], [2.645, 0.781, 20.482], [5.367, 0.781, 20.679], [9.148, 0.779, 22.069], [0.116, 0.781, 20.675], [1.23, 6.032, 20.965], [2.896, 4.489, 18.432], [5.042, 2.53, 22.495], [6.483, 9.53, 20.968], [8.118, 0.657, 18.431], [5.369, 7.78, 20.678], [9.145, 4.28, 22.072], [7.851, 9.533, 22.444], [8.638, 6.364, 14.821], [2.643, 4.281, 20.484], [10.292, 6.031, 22.493], [4.689, 1.243, 13.737], [1.35, 9.62, 18.848], [0.436, 2.851, 17.676], [3.103, 4.112, 14.101], [1.635, 4.167, 16.927], [2.632, 2.151, 10.303], [6.048, 4.525, 12.932], [9.784, 10.661, 15.383], [4.039, 5.435, 15.238], [10.501, 5.483, 14.91], [6.567, 2.088, 14.425], [1.059, 7.737, 16.819], [6.802, 4.185, 16.645], [5.028, 9.504, 16.744], [9.882, 8.925, 16.349], [7.239, 3.353, 13.442], [3.961, 9.396, 12.928], [2.371, 0.261, 14.219], [10.186, 3.97, 13.737], [8.978, 1.251, 12.372]]}, "run_times": ["melt and quench of 2 cells with the learned potential PET-MAD, 64 runs (164 atoms): 2,060 to 5,225 s each on 4 vCPUs (AMD EPYC, Intel Xeon).", "r²SCAN relaxation, 128 runs (164 atoms): 98 to 963 s each on 16 vCPUs (AMD EPYC, Intel Xeon).", "HSE06 single point, 4 runs (164 atoms): 377 to 1,376 s each on 16 vCPUs (AMD EPYC, Intel Xeon)."]}